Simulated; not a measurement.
{"title": "A matched pair for the selective deposition of Mo: MoO₂Cl₂, with aniline as the inhibitor, on Co(0001) and on HfO₂", "precursor": "MoO₂Cl₂ [dichlorodioxomolybdenum]", "inhibitor": "aniline", "co-reactant": "H₂ [hydrogen]", "series": ["Selective deposition: MoO₂Cl₂ [dichlorodioxomolybdenum], after aniline, on two surfaces. The first is each member in turn, and the second is amorphous HfO₂ with 6.7 OH per nm²", "Selective deposition: MoO₂Cl₂ [dichlorodioxomolybdenum], after each inhibitor, on two surfaces. The first is bare Co(0001), and the second is amorphous HfO₂ with 6.7 OH per nm²"], "method": "Plane-wave PAW DFT, on periodic slabs. Learned potentials quenched any glass and proposed the poses and paths, and r²SCAN+rVV10 refined the lowest, so it gives the structures, bond lengths and charges. The other functionals' energies are single points on those structures, with hybrids only where the slab has a gap. A lower pose or path may exist, and only a few sorts of first reaction were searched. On a layer those were up to three sorts at what is left of the surface, and one attack on the inhibitor.", "known_errors": "Such calculations failed our test of whether they predict a measured selectivity. A kinetic rule, which we fixed beforehand, turned their energies into a call of growth on one surface, on the other, or with no selectivity. It was right for 22 of 50 published cases (44%), where always saying “no selectivity” is right for 25. Of the 25 selective cases it got 6 and had 3 backwards, and it called 9 of the other 25 selective. Where all the functionals agreed it was right for 19 of 38. On 24 further cases it got 11, as does that same guess. This tests the slabs, the energies and that rule together, and says nothing of any one energy's accuracy. The simpler comparisons of rates that are given here weren't tested themselves, and neither they nor the methods' agreement should be read as a forecast of whether or where a film grows. Each surface is one small, ideal patch, which is taken to stay as it is. A rate is that of the most reactive site that was found, however scarce, so a face with few such sites can seem as reactive as one with many. Steps, grain boundaries, dirt, later reactions, the precursor's decomposition in the gas and the growth of nuclei are left out, so a ratio of first steps' rates isn't a film's selectivity. This method's transition states missed our check against measurements: r²SCAN+rVV10 put 18 of 19, mostly of small molecules on silicon and metals, lower against the gas than experiments do, and was off by 0.38 eV on average (76% of their mean size, or 3.7 decades in a rate at 250 °C), and rev-vdW-DF2 by 0.30 eV (59%). A second check judged r²SCAN+rVV10's mean errors by pass marks that we fixed beforehand. Its measurements are mostly of small molecules, and its desorptions mostly of weakly bound ones, near 200 K. The 55 free-energy barriers to desorption from metals were 22% off, mostly too high, which passes, but is no better than guessing one value for all (rev-vdW-DF2 was 30% off, mostly too low, and misses). Without Au and Ag r²SCAN+rVV10's error is 32%, which would miss. The 31 on bare oxides and graphite were 18% off, which passes (rev-vdW-DF2 was 29% off, and misses). The 20 prefactors of desorption were 1.5 decades off, mostly too high, which only just passes, but is no better than guessing one value for all. The 16 free-energy barriers to a first reaction on metals were 26% off, mostly too low, which misses (rev-vdW-DF2 was 26% off, mostly too low, and misses). The 14 free-energy barriers to a layer's decomposition on metals were 51% off, mostly too high, which misses, and is no better than guessing one value for all (rev-vdW-DF2 was 50% off, and misses). The worst was four times too high, in a perfect layer that left its fragments no free site, and 3 more layers gave no value. The 10 chances that a precursor reacts at a collision were 4.2 decades off, too high in 8, which misses, and is no better than guessing one value for all (rev-vdW-DF2 was 4.0 decades off, too high in 8, and misses). About half of those references are our estimates from the dose that saturates a face, whereas the calculation is for its best site. The 12 chances that H₂ or CH₄ reacts at a collision with a metal were 1.6 decades off, too high in 12, which passes (rev-vdW-DF2 was 1.0 decades off, too high in 10, and passes). The 43 full layers' densities were 27% off, which misses. On metals the outcome was right for 42 of 43 molecules that react on heating, and 18 of 27 that leave whole, which misses. Another 5 of its slowest cases hadn't ended. No rate was checked for a precursor of Mo, Ru or Hf, on a native oxide, or for any precursor on a layer.", "definitions": "Energies are electronic ones, in eV, with no zero-point term. A binding energy, a top and a reaction energy count from the surface and the molecule apart, and are negative where they lie lower. A reaction's top is its highest saddle, or what stands in for one, and its products may lie higher still. Its barrier is that top above the whole molecule's bound state, as it's given. No barrier was searched between that state and the gas or a path's start, so the desorption barrier is taken as the binding's size. A reaction's values are those of the site where its path was followed, and its product may lie lower at another. A table of the fastest reaction's rates takes each method's own fastest at each temperature. But on a layer each reaction's way in from the gas was followed too, and gives the top where it's the harder step. A layer's loss counts from the intact layer, with any co-reactant apart. It's that of one of the better-held molecules, so a weaker one may go sooner, and the last ones later. A method that has no value for it is given r²SCAN+rVV10's in the fates. Those and the uptakes are a freshly dosed layer's, before any co-reactant. A star marks what is bound to the surface, and ·H a molecule or ligand that has taken up a hydrogen.", "rates": {"about": "Rates are by transition-state theory, from each named method's energies on r²SCAN+rVV10's structures, with a value for each temperature. The spread is the range of the methods' logarithms. rev-vdW-DF2 and optB88-vdW are close kin, so their agreement shows little. Gases are ideal, with their translation, rigid rotation, symmetry number and spin. Calculated vibrations are r²SCAN+rVV10's harmonic ones, of the whole molecule and of the surface's light atoms that it engages. A small imaginary one counts as real, and any under 50 cm⁻¹ is raised to that. Vibrations from the clean face are r²SCAN+rVV10's harmonic ones for the same sort of state without the inhibitor, so they leave out any entropy that crowding takes. Estimated vibrations come from a rule of ours, which turns a gas's rigid motions into soft vibrations and is fitted to calculated ones, so their prefactors are only typical ones. On 919 calculated states, most of them outside that fit, it misses the free energy's thermal part by 12% on average (about 13-fold in a rate at 280 °C), and by far more with bulky ligands, so it's shifted to match a like calculated state where there is one. Every site is taken to cover 0.2 nm², to match the calculated one, to ignore its neighbours and to trap each molecule that strikes it while it's empty. Desorption follows from that by detailed balance. “At once” marks a constant over kT/h, about 10¹³ s⁻¹, where this theory fails and no spread is given. A reaction's rate is how fast an unreacted site is converted for good, if that were its only reaction. A product can fall back until its by-product leaves, or until a further step uses it up, which is assumed to take a second. Only the time that a site spends unreacted is counted, so a rate can exceed that step's. A reaction with no barrier, whose product lies below the bound molecule, is taken straight from the gas, with no wait as that molecule, so its rate is an upper limit. A layer's group that leaves as a molecule counts as lost only once it's in the gas. An H atom that splits off an arriving molecule on a metal is assumed not to return. The rate includes the wait for a molecule, so it can't exceed the collisions, and methods that all reach that limit may still differ on the barrier. Tunnelling, other conformers and a weakly bound molecule's free gliding are left out, so the spread isn't the whole error. These are single steps on an ideal face, and not rates of growth.", "celsius": [250, 400, 550], "pressures_Pa": {"precursor": 10, "inhibitor": 100, "co-reactant": 100}}, "surfaces": {"Co(0001)": {"is": "bare Co(0001)", "work_function_eV": {"r²SCAN+rVV10": 5.11}}, "HfO₂": {"is": "amorphous HfO₂ with 6.7 OH per nm²", "note": "This is one patch of 1.2 nm² of one glass, whose sites differ from each other and from other patches'.", "slab's_band_edges_from_the_vacuum_eV": {"r²SCAN+rVV10": {"highest_filled": -5.69, "lowest_empty": -1.4}, "HSE06-D3(BJ)": {"highest_filled": -6.39, "lowest_empty": -1.07}}}}, "precursor_on_the_clean_surfaces": {"Co(0001)": {"cell": "0.84 nm², 64 atoms before the gas, 3×3 k-points and 540 eV", "whole_molecule": {"held_by": "4 bonds between its Mo and the face's Co, 4 bonds between its O and the face's Co and 2 bonds between its Cl and the face's Co", "shortest_distances_Å": {"its Mo to the face's Co": 2.36, "its O to the face's Co": 1.97, "its Cl to the face's Co": 2.37}, "its_most_stretched_bond": "Mo–Cl, by 18%", "bader_charge_of_the_bound_molecule_e": -1.24, "binding_energy_eV": {"r²SCAN+rVV10": -2.76, "rev-vdW-DF2": -2.22, "optB88-vdW": -2.23, "spread": "0.54 eV (20%)"}, "vibrations": "calculated", "desorption": {"log10_prefactor_per_second_at_400_C": 17.3, "log10_rate_constant_per_second": {"r²SCAN+rVV10": [-8.1, -2.4, 1.2], "rev-vdW-DF2": [-2.9, 1.6, 4.5], "optB88-vdW": [-3.0, 1.6, 4.4], "spread": [5.2, 4.0, 3.3]}}}, "fastest_reaction_by_r²SCAN+rVV10_at_400_C": {"equation": "MoO₂Cl₂ → MoO₂Cl* + Cl*", "doubts": ["Some of these results are doubtful; see the notes after them."], "sort": "scission of its Mo–Cl bond", "bader_charge_of_the_gas's_atoms_at_its_end_e": -1.26, "reaction_energy_eV": {"r²SCAN+rVV10": -3.24, "rev-vdW-DF2": -2.68, "optB88-vdW": -2.69, "spread": "0.56 eV (17%)"}, "vibrations": "calculated", "notes_on_the_results": {"doubts": ["No barrier was found on the path to its product, so its rate is an upper limit.", "Its reaction energy is that of a lower form of the product, to which no way was calculated."]}}, "other_reactions": [{"equation": "MoO₂Cl₂ → MoOCl₂* + O*", "doubts": ["Some of these results are doubtful; see the notes after them."], "r²SCAN+rVV10": {"reaction_energy_eV": -2.31}, "notes_on_the_results": {"doubts": ["At 400 °C its product mostly falls back.", "Its reaction energy is that of a lower form of the product, to which no way was calculated."]}}]}, "HfO₂": {"doubts": ["Some of these results are doubtful; see the notes after them."], "whole_molecule": {"held_by": "2 bonds between its Mo and the face's O, 1 bond between its O and the face's Hf, 1 hydrogen bond between its Cl and the face's H and 1 hydrogen bond between its O and the face's H", "shortest_distances_Å": {"its Mo to the face's O": 2.07, "its O to the face's Hf": 2.21, "its Cl to the face's H": 2.14}, "its_most_stretched_bond": "Mo–Cl, by 9%", "bader_charge_of_the_bound_molecule_e": -0.22, "binding_energy_eV": {"r²SCAN+rVV10": -1.92, "rev-vdW-DF2": -1.5, "optB88-vdW": -1.7, "HSE06-D3(BJ)": -1.88, "ωB97M-V": -1.86, "spread": "0.42 eV (22%)"}, "vibrations": "calculated", "desorption": {"log10_prefactor_per_second_at_400_C": 18.1, "log10_rate_constant_per_second": {"r²SCAN+rVV10": [0.8, 4.7, 7.1], "rev-vdW-DF2": [4.8, 7.8, 9.7], "optB88-vdW": [3.0, 6.4, 8.5], "HSE06-D3(BJ)": [5.0, 7.4], "ωB97M-V": [1.4, 5.1, 7.5]}}}, "fastest_reaction_by_r²SCAN+rVV10_at_400_C": {"equation": "O–H* + MoO₂Cl₂ → O–MoO₂Cl* + HCl", "doubts": ["Some of these results are doubtful; see the notes after them."], "sort": "exchange of its Cl with the face's O–H", "lengths_at_its_top_Å": {"O–H, parting": 1.37, "H–Cl, forming": 1.44, "Mo–O, forming": 1.89}, "reaction_energy_with_the_by_product_in_the_gas_eV": {"r²SCAN+rVV10": -1.02, "rev-vdW-DF2": -0.77, "optB88-vdW": -0.89, "HSE06-D3(BJ)": -1.1, "ωB97M-V": -1.01, "spread": "0.33 eV (32%)"}, "the_same_with_the_product_settled_to_a_lower_form_which_the_rates_do_not_use_eV": {"r²SCAN+rVV10": -1.22, "rev-vdW-DF2": -0.93, "optB88-vdW": -1.05, "HSE06-D3(BJ)": -1.31, "ωB97M-V": -1.21, "spread": "0.38 eV (31%)"}, "desorption_barrier_of_the_by_product_eV": {"r²SCAN+rVV10": 0.36, "rev-vdW-DF2": 0.33, "optB88-vdW": 0.36, "HSE06-D3(BJ)": 0.38, "ωB97M-V": 0.28, "spread": "0.10 eV (28%)"}, "vibrations": "calculated", "log10_prefactor_per_second_at_400_C": 12.4, "notes_on_the_results": {"doubts": ["An approximate top stands in for its transition state, so its rate is rough.", "Its top is a saddle that a separate search of ours found, and wasn't converged again here."]}}, "other_reactions": [{"equation": "MoO₂Cl₂ → MoO₂Cl* + Cl*", "doubts": ["Some of these results are doubtful; see the notes after them."], "r²SCAN+rVV10": {"reaction_energy_eV": -1.87}, "notes_on_the_results": {"doubts": ["At 400 °C its product mostly falls back.", "One of its bonds parts where no saddle was located, so its saddle is that of another stage.", "Its saddle is very loose, or another motion's."]}}, {"equation": "O–H* + MoO₂Cl₂ → O–MoOCl₂(OH)*", "doubts": ["Some of these results are doubtful; see the notes after them."], "r²SCAN+rVV10": {"reaction_energy_eV": -1.96}, "notes_on_the_results": {"doubts": ["At 400 °C its product mostly falls back.", "Its reaction energy is that of a lower form of the product, to which no way was calculated."]}}], "notes_on_the_results": {"doubts": ["D3's coefficients for Mo switch near these structures, by a step of about 0.09 eV for each such atom, so HSE06-D3(BJ)'s values are less sure."]}}}, "inhibitor_on_the_clean_surfaces": {"Co(0001)": {"cell": "0.84 nm², 64 atoms before the gas, 3×3 k-points and 510 eV", "whole_molecule": {"held_by": "3 bonds between its C and the face's Co and 1 bond between its N and the face's Co", "shortest_distances_Å": {"its C to the face's Co": 2.02, "its N to the face's Co": 2.14}, "its_most_stretched_bond": "C–C, by 4%", "bader_charge_of_the_bound_molecule_e": -0.48, "binding_energy_eV": {"r²SCAN+rVV10": -2.09, "rev-vdW-DF2": -1.81, "optB88-vdW": -1.62, "spread": "0.47 eV (22%)"}, "vibrations": "calculated", "desorption": {"log10_prefactor_per_second_at_400_C": 18.4, "log10_rate_constant_per_second": {"r²SCAN+rVV10": [-1.2, 3.2, 5.9], "rev-vdW-DF2": [1.5, 5.3, 7.7], "optB88-vdW": [3.3, 6.7, 8.8], "spread": [4.5, 3.5, 2.9]}}}, "fastest_reaction_by_r²SCAN+rVV10_at_400_C": {"equation": "aniline → NHPh* + H*, by N–H scission", "doubts": ["Some of these results are doubtful; see the notes after them."], "sort": "scission of its N–H bond", "lengths_at_its_top_Å": {"N–H, parting": 1.51}, "bader_charge_of_the_gas's_atoms_at_its_end_e": -1.28, "reaction_energy_eV": {"r²SCAN+rVV10": -2.14, "rev-vdW-DF2": -1.84, "optB88-vdW": -1.65, "spread": "0.49 eV (23%)"}, "vibrations": "calculated", "log10_prefactor_per_second_at_400_C": 13.2, "notes_on_the_results": {"doubts": ["By r²SCAN+rVV10 at 400 °C its H could return within a second, so its rate holds only if that H is carried off.", "Its reaction energy is that of a lower form of the product, to which no way was calculated."]}}, "other_reactions": [{"equation": "aniline → C₆H₆N* + H*, by C–H scission", "r²SCAN+rVV10": {"reaction_energy_eV": -1.42}}]}, "HfO₂": {"whole_molecule": {"held_by": "1 bond between its N and the face's Hf and 1 hydrogen bond between its H and the face's O", "shortest_distances_Å": {"its N to the face's Hf": 2.45, "its H to the face's O": 1.93}, "bader_charge_of_the_bound_molecule_e": 0.05, "binding_energy_eV": {"r²SCAN+rVV10": -1.4, "rev-vdW-DF2": -1.18, "optB88-vdW": -1.42, "HSE06-D3(BJ)": -1.54, "ωB97M-V": -1.5, "spread": "0.36 eV (26%)"}, "vibrations": "calculated", "desorption": {"log10_prefactor_per_second_at_400_C": 18.1, "log10_rate_constant_per_second": {"r²SCAN+rVV10": [6.0, 8.7, 10.4], "rev-vdW-DF2": [8.1, 10.3, 11.7], "optB88-vdW": [5.8, 8.6, 10.3], "HSE06-D3(BJ)": [4.7, 7.7, 9.6], "ωB97M-V": [5.1, 8.0, 9.8], "spread": [3.4, 2.6, 2.1]}}}, "fastest_reaction_by_r²SCAN+rVV10_at_400_C": {"equation": "OH* + aniline → NHPh* + H₂O", "sort": "condensation of its N–H with the face's O–H group", "lengths_at_its_top_Å": {"N–H, parting": 1.44, "H–O, forming": 1.11, "Hf–N, forming": 2.28}, "reaction_energy_with_the_by_product_in_the_gas_eV": {"r²SCAN+rVV10": 0.28, "rev-vdW-DF2": 0.39, "optB88-vdW": 0.29, "HSE06-D3(BJ)": 0.1, "ωB97M-V": 0.25, "spread": "0.29 eV (104%)"}, "desorption_barrier_of_the_by_product_eV": {"r²SCAN+rVV10": 0.63, "rev-vdW-DF2": 0.58, "optB88-vdW": 0.65, "HSE06-D3(BJ)": 0.58, "ωB97M-V": 0.6, "spread": "0.07 eV (11%)"}, "vibrations": "calculated", "log10_prefactor_per_second_at_400_C": 13.3}, "other_reactions": [{"equation": "aniline → aniline*, which only swaps a proton with the face", "doubts": ["Some of these results are doubtful; see the notes after them."], "r²SCAN+rVV10": {"reaction_energy_eV": -1.37}, "notes_on_the_results": {"doubts": ["At 400 °C its product mostly falls back.", "Its saddle is very loose, or another motion's.", "Bonds other than its own changed too, and the energies include that.", "Its product is the whole molecule again, so its energy is no scission's, and its rate is only that of the swap."]}}]}}, "inhibitor_layers": {"Co(0001)": {"form": "a layer of C₆H₆N from aniline, held by N–Co and C–Co bonds (aniline → C₆H₆N* + ½ H₂)", "molecules_in_the_cell": 3, "molecules_per_nm2": 2.0, "height_Å": 2.6, "bonds_to_the_face": {"N–Co": {"for_each_molecule": 2.0, "mean_Å": 2.08}, "C–Co": {"for_each_molecule": 5.0, "mean_Å": 2.14}}, "share_of_the_face_hidden_from_above": 0.78, "widest_opening_from_above_Å": 2.1, "widest_opening_with_one_missing_Å": 7.0, "energy_of_adding_the_first_eV": {"r²SCAN+rVV10": -1.77, "rev-vdW-DF2": -1.46, "optB88-vdW": -1.27, "spread": "0.50 eV (28%)"}, "loss_by_H₂": {"equation": "C₆H₆N* + H₂ → aniline + H*", "doubts": ["Some of these results are doubtful; see the notes after them."], "reaction_energy_with_the_by_product_in_the_gas_eV": {"r²SCAN+rVV10": 0.44, "rev-vdW-DF2": 0.56, "optB88-vdW": 0.47, "spread": "0.12 eV (27%)"}, "vibrations": "calculated", "log10_rate_per_molecule_per_second": {"r²SCAN+rVV10": [-0.2, 0.6, 1.2], "rev-vdW-DF2": [0.0, 0.8], "optB88-vdW": [-0.5, 0.4, 1.0]}, "notes_on_the_results": {"doubts": ["This is of H₂'s binding. No bound state of the whole molecule was found.", "The layer is crowded, in that its weakest molecule gains 0.4 eV less than a lone one in r²SCAN+rVV10. Any one molecule's loss can relieve that, so a fast loss may only thin the layer."]}}}, "HfO₂": {"form": "a layer of C₆H₆N from aniline, held by N–Hf bonds, in place of some of the face's OH (aniline + OH* → C₆H₆N* + H₂O)", "molecules_in_the_cell": 5, "molecules_per_nm2": 4.2, "height_Å": 4.2, "bonds_to_the_face": {"N–Hf": {"for_each_molecule": 1.6, "mean_Å": 2.26}}, "share_of_the_face_hidden_from_above": 0.95, "widest_opening_from_above_Å": 1.2, "widest_opening_with_one_missing_Å": 2.3, "face's_protons_left_in_the_cell": {"O–H": 3}, "energy_of_adding_the_first_eV": {"r²SCAN+rVV10": 0.23, "rev-vdW-DF2": 0.34, "optB88-vdW": 0.24, "HSE06-D3(BJ)": 0.04, "ωB97M-V": 0.19, "spread": "0.30 eV (130%)"}, "loss_by_heat": {"equation": "C₆H₆N* + H* → aniline", "doubts": ["Some of these results are doubtful; see the notes after them."], "reaction_energy_with_the_by_product_in_the_gas_eV": {"r²SCAN+rVV10": 1.11, "rev-vdW-DF2": 0.84, "optB88-vdW": 1.06, "HSE06-D3(BJ)": 1.26, "ωB97M-V": 1.13, "spread": "0.42 eV (38%)"}, "vibrations": "calculated and estimated", "log10_rate_per_molecule_per_second": {"r²SCAN+rVV10": [4.8, 7.6, 9.0], "rev-vdW-DF2": [6.7, 8.4, 9.4], "optB88-vdW": [4.2, 7.2, 9.0], "HSE06-D3(BJ)": [3.6, 6.8, 8.6], "ωB97M-V": [3.7, 6.9, 8.7], "spread": [3.1, 1.6, 0.8]}, "notes_on_the_results": {"doubts": ["A stretch of its way has no located saddle, and a higher one may lie there.", "Its top has no imaginary vibration among the atoms that were moved, so it's very flat, or needs more of the face to move.", "The layer is crowded, in that its weakest molecule gains 0.5 eV less than a lone one in r²SCAN+rVV10. Any one molecule's loss can relieve that, so a fast loss may only thin the layer."]}}, "loss_by_H₂": {"equation": "C₆H₆N* + H₂ → aniline + H*", "doubts": ["Some of these results are doubtful; see the notes after them."], "reaction_energy_with_the_by_product_in_the_gas_eV": {"r²SCAN+rVV10": 1.56, "rev-vdW-DF2": 1.39, "optB88-vdW": 1.67, "HSE06-D3(BJ)": 1.59, "ωB97M-V": 1.56, "spread": "0.28 eV (18%)"}, "vibrations": "calculated", "log10_rate_per_molecule_per_second": {"r²SCAN+rVV10": [-6.9, -4.4, -3.0], "rev-vdW-DF2": [-6.7, -4.5, -3.0], "optB88-vdW": [-7.7, -4.7, -3.2], "HSE06-D3(BJ)": [-6.9, -4.2, -2.8], "ωB97M-V": [-7.1, -4.7, -3.2], "spread": [1.0, 0.5, 0.4]}, "notes_on_the_results": {"doubts": ["A path with a saddle 0.15 eV lower was passed over, for its poorer product or its other stages.", "The layer is crowded, in that its weakest molecule gains 0.5 eV less than a lone one in r²SCAN+rVV10. Any one molecule's loss can relieve that, so a fast loss may only thin the layer."]}}, "notes_on_the_results": {"doubts": ["At 200 °C, with the inhibitor at 100 Pa and what it gives off at 0.1 Pa, this layer's free energy is about 1.2 eV a cell above that of the clean face, by r²SCAN+rVV10 and a lone molecule's thermal terms. So it would fill only with more of the inhibitor, or less of that gas."]}}}, "precursor_on_a_full_layer": {"Co(0001)": {"cell": "1.47 nm², with 151 atoms in the slab and its layer, 2×2 k-points and a cutoff of 540 eV", "doubts": ["Some of these results are doubtful; see the notes after them."], "not_searched": ["The products of scission of its Mo–O bond didn't keep their bonds as DFT relaxed them."], "whole_molecule": {"held_by": "bonding of its Mo to the face's Co, bonding of its O to the face's Co and bonding of its Mo to an inhibitor's C", "shortest_distances_Å": {"its O to the face's Co": 1.92, "its Mo to the face's Co": 2.51}, "height_of_its_Mo_above_the_undisturbed_layer's_highest_heavy_atom_Å": 0.1, "bader_charge_of_the_bound_molecule_e": -1.65, "binding_energy_eV": {"r²SCAN+rVV10": -1.93, "rev-vdW-DF2": -1.35, "optB88-vdW": -1.36, "spread": "0.58 eV (30%)"}, "vibrations": "estimated", "desorption": {"log10_prefactor_per_second_at_400_C": 17.2, "log10_rate_constant_per_second": {"r²SCAN+rVV10": [-0.2, 3.7, 6.2], "rev-vdW-DF2": [5.4, 8.0, 9.7], "optB88-vdW": [5.3, 8.0, 9.6], "spread": [5.6, 4.3, 3.5]}}}, "notes_on_the_results": {"doubts": ["The search moved inhibitors by up to 1.9 Å across the face, and the energies include that. No barrier to those moves was calculated, so the layer may block more than this shows."]}}, "HfO₂": {"note": "These take the layer as given, though r²SCAN+rVV10 doesn't show it to stay at 250 or 400 or 550 °C.", "doubts": ["Some of these results are doubtful; see the notes after them."], "not_searched": ["The clean face's reaction O–H* + MoO₂Cl₂ → O–MoOCl₂(OH)* wasn't searched here."], "whole_molecule": {"held_by": "hydrogen bonding of its O to an inhibitor's H", "shortest_distances_Å": {"its O to an inhibitor's H": 2.2}, "height_of_its_Mo_above_the_undisturbed_layer's_highest_heavy_atom_Å": -0.7, "bader_charge_of_the_bound_molecule_e": -0.09, "binding_energy_eV": {"r²SCAN+rVV10": -0.51, "rev-vdW-DF2": -0.35, "optB88-vdW": -0.58, "HSE06-D3(BJ)": -0.58, "spread": "0.23 eV (45%)"}, "vibrations": "estimated", "desorption": {"log10_rate_constant_per_second": {"r²SCAN+rVV10": [12.8, "at once", "at once"], "rev-vdW-DF2": ["at once", "at once", "at once"], "optB88-vdW": [12.2, "at once", "at once"], "HSE06-D3(BJ)": [12.2, "at once", "at once"]}}}, "fastest_reaction_by_r²SCAN+rVV10_at_400_C": {"doubts": ["Some of these results are doubtful; see the notes after them."], "sort": "exchange of its Cl with the face's O–H", "lengths_at_its_top_Å": {"O–H, parting": 1.41, "H–Cl, forming": 1.42, "Mo–O, forming": 1.82}, "reaction_energy_with_the_by_product_in_the_gas_eV": {"r²SCAN+rVV10": 0.06, "rev-vdW-DF2": 0.25, "optB88-vdW": 0.05, "HSE06-D3(BJ)": 0.14, "spread": "0.20 eV"}, "vibrations": "calculated and from the clean face and estimated", "log10_prefactor_per_second_at_400_C": 10.7, "notes_on_the_results": {"doubts": ["Its saddle wasn't followed down to the reactants and the products.", "In the learned potential its products didn't keep the equation's bonds while they lay together on the surface, so only their energy apart is given.", "Other bonds changed too, or an inhibitor was pushed up, and the energies include that."]}}, "other_reactions": [{"doubts": ["Some of these results are doubtful; see the notes after them."], "notes_on_the_results": {"doubts": ["At 400 °C its product mostly falls back.", "Its saddle wasn't followed down to the reactants and the products."]}}, {"doubts": ["Some of these results are doubtful; see the notes after them."], "r²SCAN+rVV10": {"reaction_energy_with_the_by_product_in_the_gas_eV": -0.16}, "notes_on_the_results": {"doubts": ["Its saddle wasn't followed down to the reactants and the products.", "Its saddle is so flat that the precursor's and the reacting atoms' vibrations show no unstable mode, so it may be only a shoulder.", "Other bonds changed too, or an inhibitor was pushed up, and the energies include that."]}}], "notes_on_the_results": {"doubts": ["D3's coefficients for Mo switch near these structures, by a step of about 0.15 eV for each such atom, so HSE06-D3(BJ)'s values are less sure."]}}}, "precursor_on_a_layer_with_one_molecule_missing": {"HfO₂": {"note": "These take the layer as given, though r²SCAN+rVV10 doesn't show it to stay at 250 or 400 or 550 °C.", "doubts": ["Some of these results are doubtful; see the notes after them."], "not_searched": ["The clean face's reaction O–H* + MoO₂Cl₂ → O–MoOCl₂(OH)* wasn't searched here.", "The products of scission of its Mo–Cl bond were only the bound precursor, with a bridging ligand."], "whole_molecule": {"held_by": "bonding of its Mo to the face's O, bonding of its O to the face's Hf and bonding of its Cl to the face's Hf", "shortest_distances_Å": {"its Mo to the face's O": 2.04, "its O to the face's Hf": 2.38}, "height_of_its_Mo_above_the_undisturbed_layer's_highest_heavy_atom_Å": -4.0, "bader_charge_of_the_bound_molecule_e": -0.22, "binding_energy_eV": {"r²SCAN+rVV10": -1.29, "rev-vdW-DF2": -0.87, "optB88-vdW": -1.14, "HSE06-D3(BJ)": -1.29, "spread": "0.42 eV (33%)"}, "vibrations": "estimated", "desorption": {"log10_prefactor_per_second_at_400_C": 18.3, "log10_rate_constant_per_second": {"r²SCAN+rVV10": [6.0, 8.7, 10.5], "rev-vdW-DF2": [10.0, 11.9, 13.0], "optB88-vdW": [7.4, 9.8, 11.4], "HSE06-D3(BJ)": [6.0, 8.8, 10.5], "spread": [4.0, 3.2, 2.5]}}}, "fastest_reaction_by_r²SCAN+rVV10_at_400_C": {"doubts": ["Some of these results are doubtful; see the notes after them."], "sort": "exchange of its Cl with the face's O–H", "lengths_at_its_top_Å": {"O–H, parting": 1.4, "H–Cl, forming": 1.44, "Mo–O, forming": 1.89}, "reaction_energy_with_the_by_product_in_the_gas_eV": {"r²SCAN+rVV10": -0.41, "rev-vdW-DF2": -0.22, "optB88-vdW": -0.4, "HSE06-D3(BJ)": -0.64, "spread": "0.42 eV (102%)"}, "vibrations": "calculated and from the clean face and estimated", "log10_prefactor_per_second_at_400_C": 13.2, "notes_on_the_results": {"doubts": ["Its own way in had a hump, which isn't counted, since in the learned potential another pose gets to the face more easily. No path between the two was searched.", "In DFT its products didn't keep the equation's bonds while they lay together on the surface, so only their energy apart is given.", "Other bonds changed too, or an inhibitor was pushed up, and the energies include that."]}}, "notes_on_the_results": {"doubts": ["Other bonds changed too, or an inhibitor was pushed up, and the energies include that.", "D3's coefficients for Mo switch near these structures, by a step of about 0.14 eV for each such atom, so HSE06-D3(BJ)'s values are less sure."]}}}, "comparison": {"about": "These are calculated steps on ideal slabs, and no forecast of whether or where a film grows, even where the methods agree. A rule that we built on such steps called 22 of 50 published cases of selective deposition rightly (44%), where always saying “no selectivity” gets 25. What follows comes from the same states as the rates above. The precursor's uptake is how often an empty site gains it for at least a second. Where the bound molecule stays that long, every collision is assumed to count, less any that a calculated saddle before that state turns back. Otherwise it's the collisions times the chance of its likeliest reaction that leaves its central atom there. It has a range where a product can fall back or carry that atom off, or where the whole molecule, if it ignored its neighbours, would fill most sites but leaves within a second, as the further step that uses that state up takes a second or no time. Where r²SCAN+rVV10 has a by-product leave within that second, its calculated exit is the further step, and gives no range. By our own criterion the inhibitor stays where a lone molecule takes the layer's form within 100 s at 100 Pa, and then can't return to the gas within a second. A form that loses an H to a metal, or an acidic one to a bare metallic nitride's N or a metal's adsorbed O (whose hop to the metal is assumed), stays instead unless it's over 0.2 eV uphill in free energy, with that H adsorbed or gone as H₂ at 0.1 Pa, and always where we lack the H's energy. The layer is then taken to be complete, unless heat removes one of its molecules, or takes one over the top of a scission on a metal (other than a β hydrogen's), within a second, which may only thin it, and the precursor then has no rate. Nor has it where a form that wouldn't last crosses such a top, or loses one of two fragments other than H, sooner than it returns to the gas. Otherwise, where no form stays the surface is taken to be clean, though a few molecules may still break there, and where only another form does, whose layer wasn't calculated, the precursor has no rate. A layer is full by our own cut-off on what a further molecule gains, and a missing molecule's site is as it was before the inhibitor came. Further bonds, cross-links and reactions of a molecule's leftover ligands are left out, and only a few sorts of loss were searched. A form that has given off a by-product is assumed not to return, though on a hydroxylated oxide it might, by taking a neighbouring OH's proton.", "the_inhibitor's_fate": {"Co(0001)": {"note": "These leave out its decomposition, which has no calculated rate.", "r²SCAN+rVV10": ["stays unless it decomposes", "stays unless it decomposes", "stays unless it decomposes"], "rev-vdW-DF2": ["stays unless it decomposes", "stays unless it decomposes", "stays unless it decomposes"], "optB88-vdW": ["stays unless it decomposes", "stays unless it decomposes", "stays but may not fill its layer"]}, "HfO₂": {"r²SCAN+rVV10": ["thins or decomposes", "thins or decomposes", "thins or decomposes"], "rev-vdW-DF2": ["thins or decomposes", "thins or decomposes", "thins or decomposes"], "optB88-vdW": ["thins or decomposes", "thins or decomposes", "thins or decomposes"], "HSE06-D3(BJ)": ["thins or decomposes", "thins or decomposes", "thins or decomposes"], "ωB97M-V": ["thins or decomposes", "thins or decomposes", "thins or decomposes"]}}, "log10_of_the_precursor's_uptake_on_Co(0001)_over_that_on_HfO₂": {"without the inhibitor": {"r²SCAN+rVV10": [0.0, 0.0, 0.0], "rev-vdW-DF2": [0.0, 0.0, "-1.4 to 0.1"], "optB88-vdW": [0.0, 0.0, "-1.5 to 0.0"], "spread": [0.0, 0.0, 1.5]}}, "at_400_C": {"the inhibitor": "By r²SCAN+rVV10, on Co(0001) the inhibitor stays unless it decomposes, and on HfO₂ it thins or decomposes. On Co(0001) the layer's form lasts only if the H that it loses is carried off. On Co(0001) H₂ removes a better-held molecule of the layer in about 10^-1 s (C₆H₆N* + H₂ → aniline + H*, +0.4 eV), which may only thin it, as it's crowded. What that leaves can differ from the calculated gap. On Co(0001) no rate is given for the layer's loss by heat. On HfO₂ heat removes a better-held molecule of the layer in very roughly 10^-8 s (C₆H₆N* + H* → aniline, +1.1 eV). What that leaves can differ from the calculated gap.", "without the inhibitor": "By r²SCAN+rVV10, on Co(0001) the precursor binds by 2.8 eV and stays, and is assumed to be taken up at every collision, which is an upper limit, as any barrier on its way in is left out. On HfO₂ the precursor is taken up by reacting (O–H* + MoO₂Cl₂ → O–MoO₂Cl* + HCl), at very roughly 10^4 s⁻¹. On HfO₂ the top is approximate, so the rate is rough. Its calculated uptake is within tenfold on the two by all 3 methods. It's over 1 s⁻¹ on both by all 3 methods."}}}